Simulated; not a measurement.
{"formula": "Zr3SnB", "space_group": "Cmcm", "property": "relaxed structure and formation energy", "method": {"name": "r²SCAN", "program": "dft", "known_error": "On alloys and other crystals with few anions or none in our tests, it missed measured formation enthalpies by 0.05 eV per atom and volumes by 1.5% on average. Its competing phases and elements may have used any of our builds. Put on one zero, their energies agreed within 0.13 meV per atom in nine of ten, but about one magnetic run in fifty ended in another state."}, "notes": ["A learned potential took the relaxation's first steps, and DFT finished it. No distortion of lower symmetry was looked for, except any that an order of spins or orbitals brings, so the crystal may be unstable against one.", "The values with spin–orbit coupling rest on a further run, with no atom moved. All the others leave it out.", "The hull is built from a list of measured and predicted phases of these elements, in the same method. Most of those were relaxed by a learned potential and then loosely by DFT, which in a few left the potential's cell as it was.", "In our tests the cohesive energies of 22 transition metals missed by 0.4 eV per atom on average, and a compound carries its elements' errors in proportion.", "The states at the Fermi level are averaged over about 0.1 eV.", "A label such as Zr1 counts that element's sites, in the structure's order.", "Our list of phases has no other structure of this formula, so none was compared.", "r²SCAN puts grey tin, the reference for Sn, about 0.1 eV per atom too far below white tin, the metal (against the real difference in Mehl et al., arXiv:2010.07168). So a metal's formation energy can be about 0.1 eV too high for each Sn atom, as our fit to measured intermetallics also finds, with a wide scatter. That changes its energy above the hull only where elemental Sn is a competing phase."], "structure": {"cell": {"a": 3.567, "b": 11.812, "c": 9.437}, "sites": [["Zr", "4c", 0, 0.0392, 0.25], ["Zr", "8f", 0, 0.3702, 0.0399], ["Sn", "4c", 0, 0.7513, 0.25], ["B", "4a", 0, 0, 0]], "relaxed_in": "r²SCAN", "before_relaxation": {"source": "a calculated one from the Open Quantum Materials Database", "space_group": "Cmcm", "cell": {"a": 3.564, "b": 11.827, "c": 9.457}, "sites": [["Zr", "4c", 0, 0.0384, 0.25], ["Zr", "8f", 0, 0.37, 0.0397], ["Sn", "4c", 0, 0.7509, 0.25], ["B", "4a", 0, 0, 0]]}}, "values": {"formation_energy_eV_per_atom": -0.629, "energy_above_hull_meV_per_atom": 29, "cohesive_energy_eV_per_atom": 5.93, "band_gap_eV": 0.0, "states_at_fermi_level_per_eV_per_atom": 0.52, "unenhanced_sommerfeld_coefficient_mJ_per_K2_per_mol_of_atoms": 1.23, "density_g_per_cm3": 6.74, "volume_Å3_per_atom": 19.88, "magnetic_order": "none", "formation_energy_with_spin_orbit_eV_per_atom": -0.63, "band_gap_with_spin_orbit_eV": 0.0, "states_at_fermi_level_with_spin_orbit_per_eV_per_atom": 0.52, "dimensions_of_bonding": 3, "is_polar": false, "nearest_neighbours_Å": {"Zr–B": 2.38, "Zr–Sn": 3.01}, "neighbours": {"Zr1": "2 B at 2.40 Å (158° apart), 3 Sn (2 at 3.08 and 1 at 3.40 Å) and 10 Zr (4 at 3.33, 4 at 3.44 and 2 at 3.57 Å)", "Zr2": "2 B at 2.38 Å (97° apart), 3 Sn (2 at 3.01 and 1 at 3.09 Å) and 9 Zr at 3.16 to 3.57 Å", "Sn": "9 Zr at 3.01 to 3.40 Å and 2 Sn at 3.57 Å", "B": "6 Zr (4 at 2.38 and 2 at 2.40 Å) [BZr₆ octahedron, angles 83 to 97°]"}, "lowest_mixture_of_other_formulas": [{"formula": "Zr5Sn3B", "space_group": "P6_3/mcm", "share_of_atoms": 0.6, "formation_energy_eV_per_atom": -0.742, "structure_is_from": "the Materials Project"}, {"formula": "ZrB2", "space_group": "P6/mmm", "share_of_atoms": 0.2, "formation_energy_eV_per_atom": -1.063, "structure_is_from": "the Materials Project"}, {"formula": "Zr", "share_of_atoms": 0.2}], "energy_above_that_mixture_meV_per_atom": 29}, "notes_on_the_results": {"notes": ["The formation energy is relative to ω-Zr (lower in r²SCAN than its usual form), grey Sn and α-rhombohedral B.", "No lower state came from starting with parallel or opposed spins."]}, "run_times": {"relaxation_and_ground_state": ["The learned potential PET-MAD, first guess at the structure, which DFT may not use (10 atoms): 19 s on 4 vCPUs (AMD EPYC).", "r²SCAN single point, 10 runs (10 atoms): from 10 s (192 k-points, light settings) to 30 s (160 k-points, spin-polarised, light settings) on 4 vCPUs (AMD EPYC), summing to 3.2 min.", "r²SCAN single point, 3 runs (spin-polarised, light settings): from 9 s (20 atoms, 96 k-points) to 14 s (20 atoms, 80 k-points) on 16 vCPUs (AMD EPYC), summing to 33 s.", "r²SCAN relaxation (10 atoms, 192 k-points, 6 steps): 13 s on 16 vCPUs (AMD EPYC).", "r²SCAN single point with band energies (10 atoms, 288 k-points, bands at 209 k-points): 12 s on 16 vCPUs (AMD EPYC).", "r²SCAN single point with density of states (10 atoms, 96 k-points, 768-point k-mesh for the density of states): 9 s on 16 vCPUs (AMD EPYC).", "r²SCAN+SOC single point with density of states (10 atoms, 96 k-points, 768-point k-mesh for the density of states): 23 s on 16 vCPUs (AMD EPYC).", "Together these used 38 vCPU-minutes."]}}